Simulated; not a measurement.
{"formula": "Mg5PdSn", "space_group": "P4/mmm", "property": "Bader charges", "method": {"name": "r²SCAN, with Bader's analysis of the density", "program": "our DFT code", "known_error": "In our tests on over 100 crystals, our DFT code's and VASP's mean charges of an element differed by 0.01 e in the median, and by about 0.3 e at most, in perchlorates, where our DFT code's match a calculation with all the electrons."}, "notes": ["Sites are numbered by element in the order of the structure's list, and are given only where an element's atoms differ by 0.05 e or more.", "A Bader charge is not an oxidation state: in a salt it's usually smaller, and in an alloy it also counts how the atoms share the space.", "Our own script averages the atoms' charges, and gives any maximum of the density on a bond between two like atoms of a non-metal or metalloid to those atoms.", "Electrons between the atoms, as in an electride, count as an atom's unless the density has a maximum there.", "The values leave out spin–orbit coupling."], "structure": {"cell": {"a": 4.576, "c": 7.156}, "sites": [["Mg", "1a", 0, 0, 0], ["Mg", "4i", 0, 0.5, 0.2502], ["Pd", "1c", 0.5, 0.5, 0], ["Sn", "1b", 0, 0, 0.5]], "relaxed_in": "r²SCAN", "starting_structure": "a calculated one from the Alexandria database"}, "values": {"mean_charges_e": {"Mg": 1.42, "Pd": -4.07, "Sn": -3.03}, "charges_of_unlike_sites_e": {"Mg1": 1.31, "Mg2": 1.45}, "mean_basin_volumes_Å3": {"Mg": 8.0, "Pd": 54.1, "Sn": 55.8}}, "ground_state": {"method": "r²SCAN", "program": "our DFT code", "energy_above_hull_meV_per_atom": 99, "magnetic_order": "none"}, "run_times": {"this_property": ["Our DFT code, r²SCAN single point with Bader charges (7 atoms, 576 k-points): 8 s on 4 vCPUs (AMD EPYC)."]}}